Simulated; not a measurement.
{"formula": "LiAg3Ir2O6", "space_group": "C2/m", "property": "lattice thermal conductivity", "of": {"temperature_K": 300}, "method": {"name": "the phonons' Boltzmann equation with three-phonon, four-phonon and isotope scattering but none by electrons or spins, and wave-like tunnelling between branches, on forces from r²SCAN", "program": "The DFT code, phono3py 4.13 and FourPhonon 1.3, with our own scripts for the force constants", "known_error": "In our test on six metals, against the lattice's part in published calculations that have the electrons' scattering, three came within 15% and three were about 2 to 4 times too high, and four carbides and nitrides that we checked for their high values were 4 to 9 times too high."}, "notes": ["The conductivity is a mean over directions, for the perfect lattice as it is at 0 K, whether or not that survives to this temperature.", "The force constants were fitted to the forces in 118 randomly displaced supercells, without the long-range forces of Born charges, which need a gap.", "The forces are those of the ferromagnetic state that was calculated, at 0 K. Heat that the spins carry is left out, and so is their scattering of phonons. That scattering would lower the lattice's part, above all where the spins are disordered.", "In r²SCAN the crystal has no gap, or one of under 0.1 eV. Heat that electrons carry, which is most of a good metal's, is left out, and so is their scattering of phonons. In our test, InAs, InSb and black phosphorus, whose calculated gaps are under 0.1 eV, came within 13% of their measured conductivities. Cu, TiC and θ-TaN came within 15% of the lattice's part in published calculations that have that scattering, but W was 4 times as high. Al was about 2 to 3.5 times as high as published even without it. TiN, HfN, TaC and NbC, which were checked for their high values, were 4 to 9 times as high as published lattice parts.", "The strongest bonds set the cubic forces' share, which says little of a loosely held atom.", "The carriers' medians are weighted by the heat that each mode carries, and that of the free path needn't be the product of the other two. These medians follow whichever modes still carry the heat, so more scattering can raise them.", "The carriers' speed along a direction is only its part that way, and the figures that name no direction are of the mean.", "Branches are counted from the lowest at each wavevector.", "The phonons' mesh has 810 wavevectors, and a listed mode's share of the heat is that of all its equivalent wavevectors together. The modes nearest Γ also stand for the longer waves that the mesh misses, so their shares, and those of the lowest frequencies, depend on the mesh.", "Tunnelling between branches is in the conductivity, and is left out of the shares of the heat and of the medians.", "An element's sites are numbered in the order in which the structure lists them.", "The heat capacity and the diffusivity too are the vibrations' alone.", "The supercells' electrons are smeared by 0.2 eV, which weakens any anomaly that comes from the Fermi surface.", "Wavevectors q are in the reciprocal axes of the conventional cell.", "The values leave out spin–orbit coupling.", "The remaining notes are on the crystal's structure and ground state.", "Without a U, r²SCAN can turn an insulating oxide or halide with moments into a metal.", "The magnetic orders were compared without spin–orbit coupling, which is strong on Ir, and can change which is lowest.", "r²SCAN can give a metal moments that are too large, or that the real one lacks, and can choose the wrong order."], "caution": "Some of these results are doubtful; see the notes after them.", "values": {"conductivity_W_per_m_K": 4.1, "conductivity_by_axis_W_per_m_K": {"a": 3.5, "b": 2.9, "c": 5.7}, "principal_conductivities_W_per_m_K": [2.9, 3.5, 5.8], "isotopically_pure_conductivity_W_per_m_K": 4.1, "conductivity_in_100_nm_grains_W_per_m_K": 3.2, "conductivity_by_axis_within_one_100_nm_grain_W_per_m_K": {"a": 2.9, "b": 2.4, "c": 4.2}, "frequency_below_which_heat_is_carried_in_100_nm_grains_cm-1": {"50%": 63, "90%": 175}, "percent_of_heat_by_the_lowest_three_branches_in_100_nm_grains": 59, "lattice_thermal_diffusivity_mm2_per_s": 1.5, "isochoric_heat_capacity_MJ_per_m3_K": 2.65, "heat_carriers": {"median_free_path_nm": 18, "median_speed_km_per_s": 2.1, "median_lifetime_ps": 8.2, "percent_of_heat_capacity_that_carries_half_the_heat": 1.9}, "heat_carriers_along_the_best_direction": {"median_speed_km_per_s": 2.1, "median_lifetime_ps": 9.8, "percent_of_heat_capacity_that_carries_half_the_heat": 0.62}, "heat_carriers_along_the_worst_direction": {"median_speed_km_per_s": 1.4, "median_lifetime_ps": 7.2, "percent_of_heat_capacity_that_carries_half_the_heat": 1.5}, "frequency_below_which_heat_is_carried_cm-1": {"50%": 56, "90%": 161}, "percent_of_heat_by_frequency_cm-1": {"0 to 50": 44, "50 to 100": 33, "100 to 150": 12, "150 to 200": 6, "200 to 250": 0, "250 to 300": 1, "over 300": 4}, "percent_of_heat_by_branch": {"1": 22, "2": 25, "3": 20, "4": 3, "5": 3, "6": 2, "7 to 36": 25}, "modes_that_carry_the_most_heat": [{"branch": 3, "at": "q = (0, 0, 1/9)", "equivalent_wavevectors": 2, "frequency_cm-1": 34, "speed_km_per_s": 5.8, "lifetime_ps": 33, "percent_of_heat": 2.9}, {"branch": 1, "at": "q = (1/9, 0, 0)", "equivalent_wavevectors": 2, "frequency_cm-1": 13, "speed_km_per_s": 3.2, "lifetime_ps": 59, "percent_of_heat": 2.0}, {"branch": 2, "at": "q = (1/9, 1/5, −1/9)", "equivalent_wavevectors": 4, "frequency_cm-1": 23, "speed_km_per_s": 3.1, "lifetime_ps": 38, "percent_of_heat": 2.0}, {"branch": 3, "at": "q = (0, 1/5, 1/9)", "equivalent_wavevectors": 4, "frequency_cm-1": 39, "speed_km_per_s": 4.8, "lifetime_ps": 13, "percent_of_heat": 1.7}, {"branch": 2, "at": "q = (1/9, 0, −1/9)", "equivalent_wavevectors": 2, "frequency_cm-1": 20, "speed_km_per_s": 2.9, "lifetime_ps": 48, "percent_of_heat": 1.3}, {"branch": 1, "at": "q = (1/9, 1/5, 0)", "equivalent_wavevectors": 4, "frequency_cm-1": 16, "speed_km_per_s": 2.6, "lifetime_ps": 28, "percent_of_heat": 1.2}, {"branch": 3, "at": "q = (1/9, 1/5, 1/9)", "equivalent_wavevectors": 4, "frequency_cm-1": 53, "speed_km_per_s": 4.5, "lifetime_ps": 12, "percent_of_heat": 1.1}, {"branch": 3, "at": "q = (1/9, 1/5, −2/9)", "equivalent_wavevectors": 4, "frequency_cm-1": 62, "speed_km_per_s": 4.8, "lifetime_ps": 10, "percent_of_heat": 1.1}], "heat_capacity_weighted_anharmonic_linewidth_percent_of_frequency": 4.0, "that_linewidth_without_four_phonon_scattering_percent": 2.6, "cubic_forces_at_classical_thermal_displacements_percent_of_harmonic": 17, "four_phonon_percent_of_heat_carrying_phonons_scattering": 14, "tunnelling_percent_of_conductivity": 7}, "structure": {"cell": {"a": 5.301, "b": 9.117, "c": 6.527, "beta": 105.65}, "sites": [["Li", "2a", 0, 0, 0], ["Ag", "2d", 0, 0.5, 0.5], ["Ag", "4h", 0, 0.171, 0.5], ["Ir", "4g", 0, 0.3331, 0], ["O", "4i", 0.4079, 0, 0.1655], ["O", "8j", 0.1228, 0.1769, 0.835]], "relaxed_in": "r²SCAN", "starting_structure": "a measured one from the Crystallography Open Database"}, "ground_state": {"method": "r²SCAN", "program": "dft", "energy_above_hull_meV_per_atom": 24, "magnetic_order": "ferromagnetic"}, "notes_on_the_results": {"notes": ["The direction of the lowest principal value lies along b.", "The conductivity would be 21% higher without four-phonon scattering, and 1% lower in the relaxation-time approximation.", "Our own correction for the longest sound waves, which phono3py's mesh samples poorly, gives 8% of the conductivity.", "The grains' walls are taken to scatter every phonon. The conductivity in grains includes 0.28 W/(m K) of tunnelling, which was calculated again with the walls' scattering added to the modes' widths. The values by axis within one grain include tunnelling.", "Tunnelling isn't calculated again for the mean values without four-phonon scattering and with one isotope of each element, but is held at 0.28 W/(m K).", "By the fitted force constants, the lowest optical mode at Γ is 74 cm⁻¹, moving the atoms mostly along a, with 67% of its kinetic energy on Ag (57% on Ag1 and 11% on Ag2) and 27% on Ir; and the lowest mode of the waves that double the cell, at q = (0, 0, 1/2), is 25 cm⁻¹, moving the atoms mostly along b, with 79% of its kinetic energy on Ir and 19% on O (13% on O2). Under 40 cm⁻¹ the fit can be off by tens of cm⁻¹, and can hide a weak instability. A mode can be low because its atoms are heavy, so these shares needn't show which atom is held most loosely.", "At 300 K its phonons are strongly damped. Heat then also shifts their frequencies, which is left out, and can change the value by a third or more.", "A separate calculation of its harmonic spectrum, by frozen waves, found no imaginary mode at its own wavevectors."]}, "run_times": {"this_property": ["Drawing of randomly displaced supercells: 2 s on 4 vCPUs (AMD EPYC).", "r²SCAN single point, 122 runs (spin-polarised): from 28 s (36 atoms, 36 k-points) to 3.4 min (60 atoms, 36 k-points) on 16 vCPUs, summing to 2.1 h.", "phono3py and FourPhonon, phonon Boltzmann transport with three-phonon scattering and randomly sampled four-phonon processes, after a fit of force constants to given forces (12 atoms, 810 three-phonon q-points): 6.9 min on 16 vCPUs (AMD EPYC).", "Together these used 35 vCPU-hours."]}}